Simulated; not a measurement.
{"formula": "SiNF", "space_group": "Pmn2_1", "property": "lattice thermal conductivity", "of": {"temperature_K": 300}, "method": {"name": "the phonons' Boltzmann equation with three-phonon, four-phonon and isotope scattering, and wave-like tunnelling between branches, on forces from r²SCAN+rVV10", "program": "The DFT code, phono3py 4.13 and FourPhonon 1.3, with our own scripts for the force constants", "known_error": "In our test of r²SCAN+rVV10 near 300 K on 14 crystals of layers or chains, and none of molecules, it was typically a factor of 1.4 from the measured value, and mostly too high."}, "notes": ["The conductivity is a mean over directions, for the perfect lattice as it is at 0 K, whether or not that survives to this temperature.", "The force constants were fitted to the forces in 244 randomly displaced supercells, with Born charges found by perturbation theory with r²SCAN.", "Across weak bonds the value is the least sure: in three layered crystals, other random supercells moved it by 11 to 24%, and the ratio of the best direction to the worst by up to 37%.", "The strongest bonds set the cubic forces' share, which says little of a loosely held atom.", "The carriers' medians are weighted by the heat that each mode carries, and that of the free path needn't be the product of the other two. These medians follow whichever modes still carry the heat, so more scattering can raise them.", "The carriers' speed along a direction is only its part that way, and the figures that name no direction are of the mean.", "Branches are counted from the lowest at each wavevector.", "The phonons' mesh has 2,057 wavevectors, and a listed mode's share of the heat is that of all its equivalent wavevectors together. The modes nearest Γ also stand for the longer waves that the mesh misses, so their shares, and those of the lowest frequencies, depend on the mesh. The four-phonon rates are sampled at random, so the lifetime and share of a mode that is scattered mostly that way can be far off.", "The grains' walls are taken to scatter every phonon. The values by axis within one grain include tunnelling.", "The crystal is taken as perfectly ordered, and any mixing of its elements on one kind of site, as in a solid solution, would usually lower the conductivity, and greatly if their masses differ widely.", "Wavevectors q are in the reciprocal axes of the conventional cell.", "The remaining notes are on the crystal's structure and ground state.", "The gap in r²SCAN+rVV10 is typically 20 to 30% too narrow, by our tests."], "caution": "The crystal's structure or ground state is in some doubt; see the notes after the results.", "structure": {"cell": {"a": 2.892, "b": 4.823, "c": 4.829}, "sites": [["Si", "2a", 0, 0.1114, 0], ["N", "2a", 0, 0.984, 0.3332], ["F", "2a", 0, 0.4399, 0.0243]], "relaxed_in": "r²SCAN+rVV10", "starting_structure": "a calculated one from the Alexandria database"}, "values": {"conductivity_W_per_m_K": 31, "conductivity_by_axis_W_per_m_K": {"a": 50, "b": 5.1, "c": 38}, "isotopically_pure_conductivity_W_per_m_K": 32, "conductivity_in_100_nm_grains_W_per_m_K": 22, "conductivity_by_axis_within_one_100_nm_grain_W_per_m_K": {"a": 36, "b": 2.9, "c": 26}, "frequency_below_which_heat_is_carried_in_100_nm_grains_cm-1": {"50%": 340, "90%": 558}, "percent_of_heat_by_the_lowest_three_branches_in_100_nm_grains": 28, "lattice_thermal_diffusivity_mm2_per_s": 14, "isochoric_heat_capacity_MJ_per_m3_K": 2.23, "heat_carriers": {"median_free_path_nm": 22, "median_speed_km_per_s": 5.3, "median_lifetime_ps": 4.5, "percent_of_heat_capacity_that_carries_half_the_heat": 7.1}, "heat_carriers_along_the_best_direction": {"median_speed_km_per_s": 4.9, "median_lifetime_ps": 4.6, "percent_of_heat_capacity_that_carries_half_the_heat": 4.1}, "heat_carriers_along_the_worst_direction": {"median_speed_km_per_s": 2.2, "median_lifetime_ps": 24, "percent_of_heat_capacity_that_carries_half_the_heat": 0.32}, "frequency_below_which_heat_is_carried_cm-1": {"50%": 259, "90%": 511}, "percent_of_heat_by_frequency_cm-1": {"0 to 100": 32, "100 to 200": 13, "200 to 300": 9, "300 to 400": 20, "400 to 500": 15, "500 to 600": 5, "600 to 700": 3, "over 700": 2}, "percent_of_heat_by_branch": {"1": 9, "2": 16, "3": 18, "4": 3, "5": 3, "6": 2, "7 to 18": 49}, "modes_that_carry_the_most_heat": [{"branch": 3, "at": "q = (1/17, 0, 0)", "equivalent_wavevectors": 2, "frequency_cm-1": 76, "speed_km_per_s": 10, "lifetime_ps": 55, "percent_of_heat": 2.4}, {"branch": 2, "at": "q = (0, 0, 1/11)", "equivalent_wavevectors": 2, "frequency_cm-1": 40, "speed_km_per_s": 6.2, "lifetime_ps": 160, "percent_of_heat": 2.3}, {"branch": 3, "at": "q = (1/17, 1/11, 0)", "equivalent_wavevectors": 4, "frequency_cm-1": 78, "speed_km_per_s": 10, "lifetime_ps": 32, "percent_of_heat": 2.3}, {"branch": 2, "at": "q = (0, 1/11, 1/11)", "equivalent_wavevectors": 4, "frequency_cm-1": 43, "speed_km_per_s": 6.0, "lifetime_ps": 86, "percent_of_heat": 1.9}, {"branch": 2, "at": "q = (1/17, 0, 0)", "equivalent_wavevectors": 2, "frequency_cm-1": 44, "speed_km_per_s": 6.0, "lifetime_ps": 110, "percent_of_heat": 1.6}, {"branch": 3, "at": "q = (0, 0, 1/11)", "equivalent_wavevectors": 2, "frequency_cm-1": 58, "speed_km_per_s": 7.9, "lifetime_ps": 56, "percent_of_heat": 1.2}, {"branch": 2, "at": "q = (1/17, 1/11, 0)", "equivalent_wavevectors": 4, "frequency_cm-1": 49, "speed_km_per_s": 5.7, "lifetime_ps": 51, "percent_of_heat": 1.1}, {"branch": 2, "at": "q = (1/17, 0, 1/11)", "equivalent_wavevectors": 4, "frequency_cm-1": 56, "speed_km_per_s": 5.3, "lifetime_ps": 56, "percent_of_heat": 1.0}], "heat_capacity_weighted_anharmonic_linewidth_percent_of_frequency": 0.82, "cubic_forces_at_classical_thermal_displacements_percent_of_harmonic": 12, "four_phonon_percent_of_heat_carrying_phonons_scattering": 16, "tunnelling_percent_of_conductivity": 0}, "ground_state": {"method": "r²SCAN+rVV10", "program": "dft", "energy_above_hull_meV_per_atom": 13, "magnetic_order": "none"}, "notes_on_the_results": {"notes": ["The conductivity would be 24% higher without four-phonon scattering, and 6% lower in the relaxation-time approximation.", "Our own correction for the longest sound waves, which phono3py's mesh samples poorly, gives 8% of the conductivity.", "By the fitted force constants, the lowest optical mode at Γ is 140 cm⁻¹, with 52% of its kinetic energy on F, 36% on N and 13% on Si; and the lowest mode of the waves that double the cell, at q = (0, 1/2, 0), is 55 cm⁻¹, moving the atoms mostly along a, with 51% of its kinetic energy on Si, 25% on N and 24% on F. A mode can be low because its atoms are heavy, so these shares needn't show which atom is held most loosely.", "A separate calculation of its harmonic spectrum, by frozen waves, found no imaginary mode at its own wavevectors.", "The remaining notes are on the crystal's structure and ground state.", "The crystal lies 13 meV per atom above another structure of this formula, one from our own calculations in space group Pca2_1."]}, "run_times": {"this_property": ["Drawing of randomly displaced supercells: 1 s on 4 vCPUs (Intel Xeon).", "r²SCAN+rVV10 single point, 244 runs: from 5 s (18 atoms, 3×3×3 k-mesh) to 16 s (30 atoms, 15 k-points) on 4 vCPUs (AMD EPYC), summing to 36 min.", "r²SCAN+rVV10 single point, 4 runs (30 atoms): from 6 s (20 k-points) to 8 s (3×3×3 k-mesh) on 16 vCPUs (AMD EPYC), summing to 29 s.", "r²SCAN DFPT permittivity and Born charges with their ground state (6 atoms, 128 k-points, further k-points of its own for the field's response): 10 s on 4 vCPUs (Intel Xeon 6975P-C).", "phono3py and FourPhonon, phonon Boltzmann transport with three-phonon scattering and randomly sampled four-phonon processes, after a fit of force constants to given forces (6 atoms, 2,057 three-phonon q-points): 8.7 min on 16 vCPUs (AMD EPYC).", "Together these used 4.9 vCPU-hours."]}}